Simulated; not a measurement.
{"formula": "Na2Be4(B2O5)(BO3)2", "space_group": "P1", "property": "cell", "units": {"volume": "Å³ per atom", "a": "Å", "b": "Å", "c": "Å", "α": "degrees", "β": "degrees", "γ": "degrees"}, "notes": ["A calculated cell leaves out zero-point and thermal expansion, unless its method names them.", "The starting structure is a measured one from the Crystallography Open Database, with 168 atoms in the primitive cell.", "A method without structure_from relaxed the crystal itself. Its time sums all of its runs on this crystal, with any search of magnetic orders. A method with structure_from starts from that ground state, whose runs its time leaves out, and so does one with relaxed_again_from, which then relaxes the crystal by its own method. Runs on elements and free atoms, which many crystals share, are mostly left out too. Machines differ, so like runs' times can differ severalfold. K-points are counted before symmetry."], "calculated": {"the local density approximation": [{"method": "LDA", "program": "our DFT code", "values": {"volume": 9.25, "a": 8.76, "b": 12.558, "c": 15.083, "α": 90.02, "β": 89.98, "γ": 69.48}, "vCPU_hours": 5.0, "longest_run": "Our DFT code, LDA single point with band energies (168 atoms, 8 k-points, bands at 40 k-points): 5.3 min on 16 vCPUs (AMD EPYC)"}], "GGAs": [{"method": "AM05", "program": "VASP 6.6.1", "values": {"volume": 9.76, "a": 8.867, "b": 12.871, "c": 15.315, "α": 89.98, "β": 89.97, "γ": 69.8}}, {"method": "BLYP", "program": "our DFT code", "values": {"volume": 10.06, "a": 8.943, "b": 13.026, "c": 15.45, "α": 89.98, "β": 89.97, "γ": 69.87}, "vCPU_hours": 3.9, "longest_run": "Our DFT code, BLYP single point (168 atoms, 32 k-points): 3.1 min on 16 vCPUs (Intel Xeon)"}, {"method": "PBE", "program": "VASP 6.6.1", "values": {"volume": 9.91, "a": 8.913, "b": 12.933, "c": 15.389, "α": 89.98, "β": 89.97, "γ": 69.78}}, {"method": "PBE", "program": "our DFT code", "values": {"volume": 9.89, "a": 8.906, "b": 12.928, "c": 15.379, "α": 89.98, "β": 89.97, "γ": 69.78}, "vCPU_hours": 3.2, "longest_run": "Our DFT code, PBE single point (168 atoms, 32 k-points): 2.7 min on 16 vCPUs (AMD EPYC)"}, {"method": "PBEsol", "program": "our DFT code", "values": {"volume": 9.63, "a": 8.849, "b": 12.775, "c": 15.261, "α": 89.99, "β": 89.97, "γ": 69.65}, "vCPU_hours": 3.3, "longest_run": "Our DFT code, PBEsol single point with band energies (168 atoms, 8 k-points, bands at 44 k-points): 2.8 min on 16 vCPUs (AMD EPYC)"}, {"method": "PBEsol", "program": "VASP 6.6.1", "values": {"volume": 9.65, "a": 8.857, "b": 12.785, "c": 15.277, "α": 89.99, "β": 89.98, "γ": 69.64}}, {"method": "revPBE", "program": "our DFT code", "values": {"volume": 10.16, "a": 8.963, "b": 13.082, "c": 15.499, "α": 89.98, "β": 89.97, "γ": 69.9}, "vCPU_hours": 4.1, "longest_run": "Our DFT code, revPBE single point (168 atoms, 32 k-points): 4.2 min on 16 vCPUs (AMD EPYC)"}, {"method": "RPBE", "program": "our DFT code", "values": {"volume": 10.22, "a": 8.978, "b": 13.115, "c": 15.525, "α": 89.98, "β": 89.97, "γ": 69.93}, "vCPU_hours": 3.5, "longest_run": "Our DFT code, RPBE single point with band energies (168 atoms, 8 k-points, bands at 36 k-points): 2.9 min on 16 vCPUs (Intel Xeon)"}], "GGAs with dispersion forces": [{"method": "BEEF-vdW", "program": "VASP 6.6.1", "values": {"volume": 9.94, "a": 8.934, "b": 12.928, "c": 15.406, "α": 89.99, "β": 89.98, "γ": 69.71}}, {"method": "optB86b-vdW", "program": "VASP 6.6.1", "values": {"volume": 9.66, "a": 8.891, "b": 12.733, "c": 15.314, "α": 89.98, "β": 89.99, "γ": 69.46}}, {"method": "optB88-vdW", "program": "VASP 6.6.1", "values": {"volume": 9.67, "a": 8.891, "b": 12.737, "c": 15.314, "α": 89.98, "β": 89.99, "γ": 69.48}}, {"method": "PBE+D3", "program": "our DFT code", "values": {"volume": 9.62, "a": 8.873, "b": 12.724, "c": 15.291, "α": 89.98, "β": 89.99, "γ": 69.49}, "vCPU_hours": 5.1, "longest_run": "Our DFT code, PBE+D3 single point with band energies (168 atoms, 8 k-points, bands at 44 k-points): 6.8 min on 16 vCPUs (Intel Xeon)"}, {"method": "rev-vdW-DF2", "program": "VASP 6.6.1", "values": {"volume": 9.68, "a": 8.889, "b": 12.756, "c": 15.314, "α": 89.98, "β": 89.99, "γ": 69.5}}, {"method": "revPBE+D3", "program": "our DFT code", "values": {"volume": 9.62, "a": 8.896, "b": 12.674, "c": 15.327, "α": 89.95, "β": 90, "γ": 69.32}, "vCPU_hours": 3.7, "longest_run": "Our DFT code, revPBE+D3 single point (168 atoms, 30 k-points): 2.8 min on 16 vCPUs (AMD EPYC)"}, {"method": "rVV10", "program": "VASP 6.6.1", "values": {"volume": 9.76, "a": 8.923, "b": 12.774, "c": 15.365, "α": 89.97, "β": 89.98, "γ": 69.45}}, {"method": "vdW-DF-cx", "program": "VASP 6.6.1", "values": {"volume": 9.71, "a": 8.899, "b": 12.759, "c": 15.336, "α": 89.98, "β": 89.99, "γ": 69.49}}, {"method": "vdW-DF2", "program": "VASP 6.6.1", "values": {"volume": 9.99, "a": 8.969, "b": 12.915, "c": 15.454, "α": 90.01, "β": 89.98, "γ": 69.62}}, {"method": "vdW-DF3-opt2", "program": "VASP 6.6.1", "values": {"volume": 9.62, "a": 8.876, "b": 12.718, "c": 15.285, "α": 89.99, "β": 89.99, "γ": 69.46}}], "meta-GGAs": [{"method": "LAK", "program": "VASP 6.6.1", "values": {"volume": 9.58, "a": 8.854, "b": 12.727, "c": 15.247, "α": 90.02, "β": 89.98, "γ": 69.55}}, {"method": "MS2", "program": "VASP 6.6.1", "values": {"volume": 9.53, "a": 8.824, "b": 12.724, "c": 15.205, "α": 89.99, "β": 89.98, "γ": 69.63}}, {"method": "revTPSS", "program": "VASP 6.6.1", "values": {"volume": 9.77, "a": 8.882, "b": 12.853, "c": 15.323, "α": 89.98, "β": 89.97, "γ": 69.71}}, {"method": "r²SCAN", "program": "our DFT code", "values": {"volume": 9.55, "a": 8.833, "b": 12.73, "c": 15.227, "α": 90, "β": 89.98, "γ": 69.61}, "vCPU_hours": 4.4, "longest_run": "Our DFT code, r²SCAN single point (168 atoms, 32 k-points): 3.7 min on 16 vCPUs (Intel Xeon)"}, {"method": "r²SCAN", "program": "VASP 6.6.1", "values": {"volume": 9.55, "a": 8.838, "b": 12.719, "c": 15.224, "α": 90.01, "β": 89.98, "γ": 69.59}}, {"method": "r²SCAN+D3", "program": "our DFT code", "values": {"volume": 9.43, "a": 8.817, "b": 12.634, "c": 15.184, "α": 90, "β": 89.99, "γ": 69.48}, "vCPU_hours": 4.3, "longest_run": "Our DFT code, r²SCAN+D3 single point with band energies (168 atoms, 8 k-points, bands at 44 k-points): 4.7 min on 16 vCPUs (Intel Xeon)"}, {"method": "r²SCAN+D4", "program": "our DFT code", "values": {"volume": 9.47, "a": 8.821, "b": 12.664, "c": 15.197, "α": 90, "β": 89.99, "γ": 69.51}, "vCPU_hours": 5.1, "longest_run": "Our DFT code, r²SCAN+D4 single point (168 atoms, 32 k-points): 3.7 min on 16 vCPUs (Intel Xeon)"}, {"method": "r²SCAN+rVV10", "program": "our DFT code", "values": {"volume": 9.45, "a": 8.825, "b": 12.637, "c": 15.195, "α": 90, "β": 89.99, "γ": 69.46}, "vCPU_hours": 3.6, "longest_run": "Our DFT code, r²SCAN+rVV10 single point with band energies (168 atoms, 8 k-points, bands at 44 k-points): 2.7 min on 16 vCPUs (AMD EPYC)"}, {"method": "SCAN", "program": "VASP 6.6.1", "values": {"volume": 9.47, "a": 8.818, "b": 12.678, "c": 15.19, "α": 89.99, "β": 89.98, "γ": 69.56}}], "hybrid functionals": [{"method": "B3LYP", "program": "our DFT code", "values": {"volume": 9.76, "a": 8.858, "b": 12.887, "c": 15.294, "α": 89.97, "β": 89.97, "γ": 69.84}, "vCPU_hours": 10, "longest_run": "Our DFT code, B3LYP relaxation (168 atoms, 2 k-points, 6 steps): 5.0 min on 32 vCPUs (AMD EPYC)"}, {"method": "HSE06", "program": "our DFT code", "values": {"volume": 9.6, "a": 8.821, "b": 12.805, "c": 15.224, "α": 89.98, "β": 89.97, "γ": 69.79}, "vCPU_hours": 8.2, "longest_run": "Our DFT code, r²SCAN single point (168 atoms, 32 k-points): 3.7 min on 16 vCPUs (Intel Xeon)"}, {"method": "HSE06", "program": "VASP 6.6.1", "values": {"volume": 9.63, "a": 8.821, "b": 12.827, "c": 15.245, "α": 89.94, "β": 89.98, "γ": 69.77}}, {"method": "HSE06+D3", "program": "our DFT code", "values": {"volume": 9.35, "a": 8.786, "b": 12.608, "c": 15.134, "α": 89.99, "β": 89.99, "γ": 69.51}, "vCPU_hours": 7.8, "longest_run": "Our DFT code, r²SCAN+rVV10 single point with band energies (168 atoms, 8 k-points, bands at 44 k-points): 6.8 min on 16 vCPUs (Intel Xeon)"}, {"method": "HSEsol", "program": "our DFT code", "values": {"volume": 9.42, "a": 8.782, "b": 12.693, "c": 15.142, "α": 89.98, "β": 89.97, "γ": 69.68}, "vCPU_hours": 343, "longest_run": "Our DFT code, HSEsol single point with band energies, unfinished (168 atoms, 4 k-points, bands at 1 k-point): 10 h on 32 vCPUs (Intel Xeon)"}, {"method": "PBE0", "program": "our DFT code", "values": {"volume": 9.6, "a": 8.821, "b": 12.799, "c": 15.223, "α": 89.98, "β": 89.97, "γ": 69.77}, "vCPU_hours": 10, "longest_run": "Our DFT code, PBE0 single point with band energies (168 atoms, 4 k-points, bands at 2 k-points): 4.6 min on 32 vCPUs (AMD EPYC)"}, {"method": "r²SCAN0", "program": "our DFT code", "values": {"volume": 9.41, "a": 8.782, "b": 12.677, "c": 15.138, "α": 90, "β": 89.98, "γ": 69.65}, "vCPU_hours": 8.1, "longest_run": "Our DFT code, r²SCAN single point (168 atoms, 32 k-points): 3.7 min on 16 vCPUs (Intel Xeon)"}, {"method": "r²SCANh", "program": "our DFT code", "values": {"volume": 9.49, "a": 8.812, "b": 12.708, "c": 15.189, "α": 90, "β": 89.98, "γ": 69.63}, "vCPU_hours": 8.3, "longest_run": "Our DFT code, r²SCAN single point with band energies (168 atoms, 8 k-points, bands at 44 k-points): 3.8 min on 16 vCPUs (AMD EPYC)"}]}, "without_a_value": [{"methods": ["r²SCAN in ABINIT"], "why": "It gave no result. The electrons did not reach self-consistency."}, {"methods": ["r²SCAN-L in VASP"], "why": "Our set-up doesn't run it."}, {"methods": ["OFR2 in VASP"], "why": "Our set-up doesn't run it."}]}